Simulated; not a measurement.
{"series": "Permittivity and gap: a (hkl) superlattice of perovskite CaTiO₃ and CaHfO₃, with 1 and 1 planes of cations in turn, stress-free", "what_changes": "the layers' plane", "about": "These values are gathered from the members' own records, and the series may have further members that aren't given here. A pair of members is compared in the methods that have both. The methods disagree on it if two put it in opposite orders, each by more than any stated margin, and it's otherwise too close to tell if one is within that margin. Signs are counted likewise. A percentage is null where the mean size is within the margin. Agreement between methods doesn't show that they're right.", "quantities": [{"quantity": "1000 over the static permittivity normal to the layers", "methods_and_checks": ["DFT in VASP at 0 K, in small ordered cells, from structures that the learned potential PET-MAD proposed. Each functional has its own relaxations. A ferroelectric cell's permittivity is that of one frozen domain. So a dopant or strain that makes it more polar can lower it here, and yet raise it at room temperature, by bringing the Curie point nearer. No such permittivity has a check against measurements. Of the checks against measurements that bear on such cells, r²SCAN+rVV10 passed 2 and missed 2, as the members' records say. None was of a superlattice. Undoped CaTiO₃'s permittivity in r²SCAN+rVV10 is about 290 to 590 along its axes, against a measured 170 at room temperature (quoted by Železný and others)."], "members": [{"member": "(001)", "note": "By formal charges, its ions' shifts give a polarisation in µC/cm² of 6 in r²SCAN+rVV10, 6.6 in PBEsol and 4.1 in the LDA. Its own record lists a doubt.", "r²SCAN+rVV10": 25.5, "PBEsol": 23.7, "LDA": 25.0}, {"member": "(110)", "r²SCAN+rVV10": 30.0, "PBEsol": 28.5, "LDA": 30.5}, {"member": "(111)", "r²SCAN+rVV10": 22.3, "PBEsol": 19.5, "LDA": 22.7}], "agreement": {"margin": 0.4, "all methods": {"on_each_member's_sign": {"agree": 3, "disagree": 0}, "on_each_pair's_order": {"agree": 3, "disagree": 0}}, "PBEsol against r²SCAN+rVV10": {"on_each_member's_sign": {"agree": 3, "disagree": 0}, "on_each_pair's_order": {"agree": 3, "disagree": 0}, "mean_difference": -2.03, "mean_absolute_difference_as_percent_of_the_mean_size": 7.8, "mean_absolute_difference_in_changes_between_members_as_percent_of_their_mean_size": 16.9}, "LDA against r²SCAN+rVV10": {"on_each_member's_sign": {"agree": 3, "disagree": 0}, "on_each_pair's_order": {"agree": 3, "disagree": 0}, "mean_difference": 0.133, "mean_absolute_difference_as_percent_of_the_mean_size": 1.8, "mean_absolute_difference_in_changes_between_members_as_percent_of_their_mean_size": 13.0}}}, {"quantity": "1000 over the mean static permittivity", "methods_and_checks": ["DFT in VASP at 0 K, in small ordered cells, from structures that the learned potential PET-MAD proposed. Each functional has its own relaxations. A ferroelectric cell's permittivity is that of one frozen domain. So a dopant or strain that makes it more polar can lower it here, and yet raise it at room temperature, by bringing the Curie point nearer. No such permittivity has a check against measurements. Of the checks against measurements that bear on such cells, r²SCAN+rVV10 passed 2 and missed 2, as the members' records say. None was of a superlattice. Undoped CaTiO₃'s permittivity in r²SCAN+rVV10 is about 290 to 590 along its axes, against a measured 170 at room temperature (quoted by Železný and others)."], "members": [{"member": "(001)", "note": "By formal charges, its ions' shifts give a polarisation in µC/cm² of 6 in r²SCAN+rVV10, 6.6 in PBEsol and 4.1 in the LDA. Its own record lists a doubt.", "r²SCAN+rVV10": 22.0, "PBEsol": 22.5, "LDA": 16.2}, {"member": "(110)", "r²SCAN+rVV10": 31.9, "PBEsol": 30.5, "LDA": 32.1}, {"member": "(111)", "r²SCAN+rVV10": 22.4, "PBEsol": 19.8, "LDA": 23.0}], "agreement": {"margin": 0.5, "all methods": {"on_each_member's_sign": {"agree": 3, "disagree": 0}, "on_each_pair's_order": {"agree": 2, "disagree": 1}}, "PBEsol against r²SCAN+rVV10": {"on_each_member's_sign": {"agree": 3, "disagree": 0}, "on_each_pair's_order": {"agree": 2, "disagree": 0, "too_close_to_tell": 1}, "mean_difference": -1.17, "mean_absolute_difference_as_percent_of_the_mean_size": 5.9, "mean_absolute_difference_in_changes_between_members_as_percent_of_their_mean_size": 31.3}, "LDA against r²SCAN+rVV10": {"on_each_member's_sign": {"agree": 3, "disagree": 0}, "on_each_pair's_order": {"agree": 2, "disagree": 0, "too_close_to_tell": 1}, "mean_difference": -1.67, "mean_absolute_difference_as_percent_of_the_mean_size": 8.7, "mean_absolute_difference_in_changes_between_members_as_percent_of_their_mean_size": 64.6}}}, {"quantity": "the permittivity between fields of ±1 MV/cm normal to the layers", "methods_and_checks": ["DFT in VASP at 0 K, in small ordered cells, from structures that the learned potential PET-MAD proposed. Each functional has its own relaxations. Of the checks against measurements that bear on such cells, r²SCAN+rVV10 passed none and missed 1, as the members' records say. None was of a superlattice."], "members": [{"member": "(001)", "note": "Its own record lists a doubt.", "r²SCAN+rVV10": 39.2, "PBEsol": 42.0, "LDA": 39.8}, {"member": "(110)", "r²SCAN+rVV10": 33.2, "PBEsol": 35.1, "LDA": 32.7}, {"member": "(111)", "r²SCAN+rVV10": 44.6, "PBEsol": 50.8, "LDA": 43.8}], "agreement": {"margin": 1.3, "all methods": {"on_each_member's_sign": {"agree": 3, "disagree": 0}, "on_each_pair's_order": {"agree": 3, "disagree": 0}}, "PBEsol against r²SCAN+rVV10": {"on_each_member's_sign": {"agree": 3, "disagree": 0}, "on_each_pair's_order": {"agree": 3, "disagree": 0}, "mean_difference": 3.63, "mean_absolute_difference_as_percent_of_the_mean_size": 9.3, "mean_absolute_difference_in_changes_between_members_as_percent_of_their_mean_size": 37.7}, "LDA against r²SCAN+rVV10": {"on_each_member's_sign": {"agree": 3, "disagree": 0}, "on_each_pair's_order": {"agree": 3, "disagree": 0}, "mean_difference": -0.233, "mean_absolute_difference_as_percent_of_the_mean_size": 1.6, "mean_absolute_difference_in_changes_between_members_as_percent_of_their_mean_size": 12.3}}}, {"quantity": "the gap, in eV", "methods_and_checks": ["DFT in VASP at 0 K, in small ordered cells, from structures that the learned potential PET-MAD proposed. Each functional has its own relaxations, but for the hybrids and any G₀W₀, which are on the r²SCAN+rVV10 structures. Of the checks against measurements that bear on such cells, HSE06 passed 1 and missed none, as the members' records say. None was of a superlattice."], "members": [{"member": "(001)", "note": "Its own record lists a doubt.", "r²SCAN+rVV10": 3.0, "PBEsol": 2.64, "LDA": 2.41, "HSE06": 4.18, "dielectric-dependent hybrid": 4.42}, {"member": "(110)", "r²SCAN+rVV10": 3.8, "PBEsol": 3.36, "LDA": 3.33, "HSE06": 5.05, "dielectric-dependent hybrid": 5.32}, {"member": "(111)", "r²SCAN+rVV10": 3.49, "PBEsol": 3.04, "LDA": 3.04, "HSE06": 4.68, "dielectric-dependent hybrid": 4.87}], "agreement": {"margin": 0.02, "all methods": {"on_each_member's_sign": {"agree": 3, "disagree": 0}, "on_each_pair's_order": {"agree": 3, "disagree": 0}}, "PBEsol against r²SCAN+rVV10": {"on_each_member's_sign": {"agree": 3, "disagree": 0}, "on_each_pair's_order": {"agree": 3, "disagree": 0}, "mean_difference": -0.417, "mean_absolute_difference_as_percent_of_the_mean_size": 12.1, "mean_absolute_difference_in_changes_between_members_as_percent_of_their_mean_size": 11.3}, "LDA against r²SCAN+rVV10": {"on_each_member's_sign": {"agree": 3, "disagree": 0}, "on_each_pair's_order": {"agree": 3, "disagree": 0}, "mean_difference": -0.503, "mean_absolute_difference_as_percent_of_the_mean_size": 14.7, "mean_absolute_difference_in_changes_between_members_as_percent_of_their_mean_size": 17.5}, "HSE06 against r²SCAN+rVV10": {"on_each_member's_sign": {"agree": 3, "disagree": 0}, "on_each_pair's_order": {"agree": 3, "disagree": 0}, "mean_difference": 1.21, "mean_absolute_difference_as_percent_of_the_mean_size": 35.2, "mean_absolute_difference_in_changes_between_members_as_percent_of_their_mean_size": 8.8}, "dielectric-dependent hybrid against r²SCAN+rVV10": {"on_each_member's_sign": {"agree": 3, "disagree": 0}, "on_each_pair's_order": {"agree": 3, "disagree": 0}, "mean_difference": 1.44, "mean_absolute_difference_as_percent_of_the_mean_size": 42.0, "mean_absolute_difference_in_changes_between_members_as_percent_of_their_mean_size": 17.5}}}]}